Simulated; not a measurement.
{"formula": "La2Pt2Cu", "space_group": "Immm", "property": "orbital make-up of the electronic states", "method": {"name": "r²SCAN, with Löwdin's projections of the states", "program": "our DFT code", "known_error": "In our tests on 61 crystals, our DFT code and VASP agreed within 0.05 eV on a centre and 1 point on a share nine times in ten, but another choice of orbitals often changes a share by 10 to 60% of itself, and typically moves a centre by 0.1 eV, or by 0.3 for an early metal's d and 0.7 for a metal's p."}, "notes": ["Our DFT code projects the states on free atoms' orbitals, made orthogonal by Löwdin's method, and our own script averages over energy, so counts and shares are approximate.", "A shell's centre is the mean energy of the middle 80% of its filled states, over all its element's atoms, and its marks are the means around their 10% and 90% points. Its count includes its share of the bonds, so a formally empty shell has one too.", "Energies are from the Fermi level, and states are counted down to −12 eV, or −17 for La 5d. A shell may have gaps between its marks, so its centre is a mean and needn't be a level. Weight in a distant band can pull a mark far out, and the centre too.", "Densities of states are of both spins, and are converged to about 5%, except beside narrow peaks and in dips. Those at the Fermi level are averaged over about 0.1 eV, so beside a steep edge they take in its tail.", "The rest of the states lies in shells that aren't named, such as most elements' outer s, or in no orbital, as between the atoms. Most metals' empty p shells aren't projected on, so their neighbours' counts and shares take in part of that weight.", "The d shell of La is wide enough to take in part of the neighbours' states, so its weight in the filled states and at the Fermi level can be too high.", "The f shell of La is empty in the free atom, so its count is mixed in from other states, and its weight in the filled states and at the Fermi level depends much on the projection.", "These states are calculated without spin–orbit coupling, which would split Pt 5d."], "values": {"filled_shells": {"La 5d": {"electrons_per_atom": 2.2, "centre_eV": -2.68, "lower_mark_eV": -5.1, "upper_mark_eV": -0.2}, "La 4f": {"electrons_per_atom": 0.2, "centre_eV": -2.53, "lower_mark_eV": -4.4, "upper_mark_eV": -0.2}, "Pt 5d": {"electrons_per_atom": 8.9, "centre_eV": -3.58, "lower_mark_eV": -4.8, "upper_mark_eV": -2.1}, "Cu 3d": {"electrons_per_atom": 9.7, "centre_eV": -2.74, "lower_mark_eV": -4.0, "upper_mark_eV": -1.9}}, "states_at_the_fermi_level_per_eV_per_atom": 0.72, "mean_states_per_eV_per_atom_in_ranges_from_the_fermi_level": {"−1.5 to 0 eV": 0.48, "−0.3 to 0 eV": 0.69, "0 to 0.3 eV": 0.59, "0 to 1.5 eV": 0.87}, "shares_at_the_fermi_level_percent": {"La 5d": 57, "Pt 5d": 10, "La 4f": 5, "Cu 3d": 4, "the rest": 24}, "states_at_the_fermi_level_per_eV_per_atom_of_its_element": {"La 5d": 1.02, "La 4f": 0.095, "Pt 5d": 0.19, "Cu 3d": 0.13}}, "structure": {"cell": {"a": 4.527, "b": 5.699, "c": 8.623}, "sites": [["La", "4i", 0, 0, 0.3084], ["Pt", "4g", 0, 0.2486, 0], ["Cu", "2b", 0, 0.5, 0.5]], "relaxed_in": "r²SCAN", "starting_structure": "a calculated one from the Alexandria database"}, "ground_state": {"method": "r²SCAN", "program": "our DFT code", "energy_above_hull_meV_per_atom": 99, "magnetic_order": "none"}, "notes_on_the_results": {"notes": ["Within 1.5 eV of the Fermi level the density of states, per eV and atom and averaged over about 0.1 eV, is highest (1.11) at +1.40 eV. Within 1.5 eV of the Fermi level it is lowest (0.22) at −1.25 eV."]}, "run_times": {"this_property": ["Our DFT code, r²SCAN single point with density of states (5 atoms, 10×10×10 k-mesh, 19×19×19 k-mesh for the density of states): 39 s on 16 vCPUs (Intel Xeon)."]}}